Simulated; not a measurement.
{"formula": "HfMn2B2", "space_group": "I4/mmm", "property": "orbital make-up of the electronic states", "method": {"name": "r²SCAN, with Löwdin's projections of the states", "program": "our DFT code", "known_error": "In our tests on 61 crystals, our DFT code and VASP agreed within 0.05 eV on a centre and 1 point on a share nine times in ten, but another choice of orbitals often changes a share by 10 to 60% of itself, and typically moves a centre by 0.1 eV, or by 0.3 for an early metal's d and 0.7 for a metal's p."}, "notes": ["Our DFT code projects the states on free atoms' orbitals, made orthogonal by Löwdin's method, and our own script averages over energy, so counts and shares are approximate.", "A shell's centre is the mean energy of the middle 80% of its filled states, over all its element's atoms, and its marks are the means around their 10% and 90% points. Its count includes its share of the bonds, so a formally empty shell has one too.", "Energies are from the Fermi level, and states are counted down to −12 eV, or −17 for Hf 5d and B 2p. A shell may have gaps between its marks, so its centre is a mean and needn't be a level. Weight in a distant band can pull a mark far out, and the centre too.", "Densities of states are of both spins, and are converged to about 5%, except beside narrow peaks and in dips. Those at the Fermi level are averaged over about 0.1 eV, so beside a steep edge they take in its tail.", "The rest of the states lies in shells that aren't named, such as most elements' outer s, or in no orbital, as between the atoms. Most metals' empty p shells aren't projected on, so their neighbours' counts and shares take in part of that weight.", "These states are calculated without spin–orbit coupling, which would split Hf 5d.", "The remaining notes are on the crystal's structure and ground state.", "r²SCAN can give a metal moments that are too large, or that the real one lacks, and can choose the wrong order."], "structure": {"cell": {"a": 3.452, "c": 9.153}, "sites": [["Hf", "2a", 0, 0, 0], ["Mn", "4d", 0, 0.5, 0.25], ["B", "4e", 0, 0, 0.4013]], "relaxed_in": "r²SCAN", "starting_structure": "a calculated one from the Open Quantum Materials Database"}, "values": {"filled_shells": {"Hf 5d": {"electrons_per_atom": 3.0, "centre_eV": -3.68, "lower_mark_eV": -8.3, "upper_mark_eV": -1.2}, "Mn 3d": {"electrons_per_atom": 5.7, "centre_eV": -3.18, "lower_mark_eV": -5.3, "upper_mark_eV": -1.2}, "B 2p": {"electrons_per_atom": 2.8, "centre_eV": -4.12, "lower_mark_eV": -7.4, "upper_mark_eV": -1.5}}, "states_at_the_fermi_level_per_eV_per_atom": 0.5, "mean_states_per_eV_per_atom_in_ranges_from_the_fermi_level": {"−1.5 to 0 eV": 0.36, "−0.3 to 0 eV": 0.25, "0 to 0.3 eV": 1.26, "0 to 1.5 eV": 0.84}, "shares_at_the_fermi_level_percent": {"Mn 3d": 73, "Hf 5d": 14, "B 2p": 8, "the rest": 4}, "states_at_the_fermi_level_per_eV_per_atom_of_its_element": {"Hf 5d": 0.36, "Mn 3d": 0.92, "B 2p": 0.1}}, "ground_state": {"method": "r²SCAN", "program": "our DFT code", "energy_above_hull_meV_per_atom": 103, "magnetic_order": "antiferromagnetic"}, "notes_on_the_results": {"notes": ["Within 1.5 eV of the Fermi level the density of states, per eV and atom and averaged over about 0.1 eV, is highest (1.42) at +0.20 eV. It stays above half of that from +0.03 to +0.58 eV. Within 1.5 eV of the Fermi level it is lowest (0.21) at −0.55 eV."]}, "run_times": {"this_property": ["Our DFT code, r²SCAN single point with density of states (5 atoms, 11×11×11 k-mesh, 20×20×20 k-mesh for the density of states, spin-polarised): 36 s on 16 vCPUs (AMD EPYC)."]}}